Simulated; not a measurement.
{"material": "amorphous Ge₁₉Te₄₄S₃₇", "nominal_atomic_percent": {"Ge": 19.0, "S": 37.0, "Te": 44.0}, "how_its_cells_were_made": "A learned potential (a NEP) cooled 6 melts of about 100 atoms (starting temperature 1200 K) at 0.7 K/ps, under 0.3 GPa, and another, PET-MAD, annealed them. VASP, in r²SCAN+rVV10 without spin, then relaxed each glass's atoms and volume at 0 K. The melts were cooled under a load, which was chosen to bring six trial glasses near their measured densities. So fast a quench leaves more disorder than a real glass has, and the composition may really crystallise or unmix.", "caution": "Some of these results are doubtful; see the notes after them.", "cell": "Number 1 of 6. One cell's values scatter about the glass's.", "atoms_in_the_cell": {"Ge": 19, "S": 37, "Te": 44}, "structure": {"method": "A learned potential's quench, last relaxed in r²SCAN+rVV10 by our DFT code.", "cubic_cell_side_angstrom": 14.712, "positions_angstrom": {"Ge": [[12.6, 8.77, 0.86], [5.61, 3.39, 9.56], [6.39, 1.79, 0.48], [2.83, 8.15, 5.6], [3.35, 2.88, 7.71], [11.62, 7.79, 9.18], [1.31, 5.38, 4.17], [1.21, 2.25, 5.81], [0.69, 8.58, 2.85], [4.84, 6.07, 3.53], [6.05, 9.46, 7.61], [12.77, 7.14, 12.45], [3.82, 5.03, 12.03], [1.96, 3.61, 13.86], [7.11, 4.39, 1.69], [9.44, 8.56, 2.23], [8.2, 5.98, 4.44], [9.14, 7.2, 7.63], [9.89, 8.26, 13.58]], "S": [[0.13, 3.52, 4.31], [14.44, 6.58, 3.17], [1.15, 3.12, 7.88], [3.07, 4.88, 2.9], [9.06, 4.85, 2.7], [6.93, 7.38, 7.6], [4.35, 1.55, 9.22], [6.22, 5.03, 4.97], [8.85, 9.02, 11.76], [4.68, 1.51, 13.76], [1.99, 6.15, 6.14], [2.26, 3.5, 11.61], [11.38, 7.44, 2.22], [13.36, 6.9, 8.08], [8.14, 8.16, 4.01], [10.43, 9.05, 7.72], [5.87, 4.15, 11.62], [10.0, 6.24, 9.48], [14.08, 5.64, 11.42], [3.45, 2.16, 5.6], [8.3, 7.91, 0.39], [4.47, 4.75, 8.2], [5.89, 2.68, 2.48], [7.4, 14.57, 0.72], [10.85, 6.28, 13.19], [5.94, 6.29, 1.61], [12.31, 8.86, 11.03], [7.71, 3.49, 14.47], [1.25, 9.52, 4.81], [11.23, 9.95, 14.25], [9.6, 5.61, 6.11], [14.01, 7.69, 14.22], [4.58, 8.17, 4.22], [14.61, 4.07, 14.42], [13.83, 10.08, 2.18], [3.62, 6.94, 10.97], [3.49, 5.21, 14.22]], "Te": [[4.27, 12.5, 10.66], [12.04, 3.12, 1.67], [10.56, 0.79, 1.69], [8.02, 2.77, 8.88], [6.43, 11.07, 5.65], [3.51, 8.98, 7.94], [12.29, 13.54, 12.63], [14.38, 11.21, 12.55], [3.61, 12.43, 5.05], [9.43, 11.17, 2.29], [7.18, 1.17, 6.78], [5.24, 12.9, 13.28], [2.66, 1.46, 0.46], [0.04, 14.64, 5.64], [7.27, 7.19, 11.65], [2.52, 8.39, 1.03], [9.14, 14.31, 10.08], [1.43, 13.72, 3.53], [11.56, 2.7, 9.77], [5.9, 10.81, 1.98], [10.5, 1.05, 12.96], [4.9, 8.45, 12.53], [2.94, 13.25, 7.53], [11.36, 1.45, 5.77], [3.22, 11.0, 1.39], [0.41, 6.96, 9.72], [6.67, 10.85, 9.85], [7.95, 14.48, 12.89], [13.89, 2.21, 11.01], [1.01, 13.17, 13.8], [2.04, 14.57, 11.56], [6.72, 10.64, 14.0], [14.01, 1.65, 0.4], [1.12, 11.54, 9.04], [12.32, 3.58, 7.27], [8.84, 2.17, 4.85], [7.6, 12.91, 8.08], [11.92, 12.9, 7.61], [9.41, 11.68, 4.99], [12.61, 13.78, 1.45], [11.98, 12.99, 4.81], [13.63, 10.73, 7.67], [10.63, 12.09, 10.92], [14.62, 14.42, 9.84]]}}, "density": {"method": "The volume that VASP's r²SCAN+rVV10 gave after the learned potential's quench.", "known_error": "It was about 4% under the measured density in 32 chalcogenide glasses and films.", "g_per_cm3": 4.27}, "thermal_conductivity": {"method": "Calculated by the harmonic theory of Allen and Feldman, in r²SCAN+rVV10 without spin, by our plane-wave PAW DFT code. That relaxed the cell's atoms again at its volume, to 0.003 eV/Å, and found its force constants by perturbation theory, at 300 eV and Γ. They were interpolated to 4×4×4 wavevectors. The long-ranged forces of the Born charges are left out in this cell, and the levels there are smeared by 0.05 eV. A mode's diffusivity sums its couplings to the others by the heat flux, and we gave that sum's delta function a Gaussian's standard deviation of 0.42 meV, which is four spacings of the lower half of the modes. The modes have Bose–Einstein statistics, and the structure is frozen at every temperature. Anharmonicity, the long free paths of sound waves, any electrons' heat and a film's interfaces are left out.", "known_error": "It usually reads low, and it failed its check on changes. For about 35 chalcogenide glasses and films at room temperature, it gave a median of about 0.75 of the measured value, and 0.6 to 1.15 for eight in ten. Most bulk selenides read about 0.7, as did Ge₂Sb₂Te₅, the best-measured film, while one laboratory's films and two Te-rich glasses mostly read high. It followed the changes among bulk Ge–Ga–Se glasses, but among like tellurides it did worse than assuming none. Other temperatures are unchecked, and many such glasses soften or crystallise below 600 K.", "at_300_k_w_per_m_k": 0.132, "along_x_y_and_z_at_300_k_w_per_m_k": [0.153, 0.099, 0.145], "by_temperature_w_per_m_k": {"100 K": 0.119, "150 K": 0.126, "200 K": 0.129, "250 K": 0.131, "300 K": 0.132, "400 K": 0.134, "500 K": 0.134, "600 K": 0.135}, "notes_on_the_results": {"cautions": ["Its response to a field was very uneven, or off by over 10% by the program's estimate, so it was run again without the field."]}}, "notes_on_the_results": {"caution": ["Some or all of this glass's cells have partly unmixed, into domains about as wide as a cell. So the values can depend on the cell's size, and needn't be a uniform glass's. "]}, "run_times": ["r²SCAN+rVV10 relaxation, perturbation theory with a field and Allen–Feldman sums in our DFT code (100 atoms): 1,012 s on 16 vCPUs (AMD EPYC).", "r²SCAN+rVV10 relaxation, perturbation theory and Allen–Feldman sums in our DFT code (100 atoms): 769 s on 16 vCPUs (AMD EPYC)."]}